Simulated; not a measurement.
{"formula": "Mg2WO5", "space_group": "Cmcm", "property": "infrared spectrum", "method": {"name": "r²SCAN, from the harmonic vibrations at Γ and the Born charges", "program": "dft", "known_error": "In our tests of r²SCAN on 200 measured infrared and Raman lines of 41 crystals, half of the frequencies were within 1.6% and nine in ten within 7%, soft ones worst, but no intensity was compared with a measurement."}, "notes": ["By symmetry, the optical modes are 8Ag + 5B1g + 3B2g + 8B3g, seen in Raman spectra alone; 7B1u + 7B2u + 4B3u, seen in infrared spectra alone; and 3Au, seen in neither.", "Only a few kinds of bond are examined in naming a mode's motion, so it may also stretch others.", "The lines are at their harmonic, transverse frequencies. Stability away from Γ wasn't calculated. Intensities are areas, averaged over directions and for a mole of the formula as it's written. A relative one has the largest as 100, and is null where symmetry forbids the line. Brackets give the direction of the field that is absorbed. Only the main shares of the kinetic energy are given.", "The values leave out spin–orbit coupling.", "The remaining notes are on the crystal's structure and ground state.", "The gap in r²SCAN is typically 20 to 30% too narrow, by our tests."], "caution": "Some of these results are doubtful; see the notes after them.", "structure": {"cell": {"a": 3.804, "b": 10.061, "c": 10.006}, "sites": [["Mg", "8f", 0, 0.1426, 0.0576], ["W", "4c", 0, 0.8223, 0.25], ["O", "4c", 0, 0.2838, 0.25], ["O", "8f", 0, 0.0446, 0.6243], ["O", "8f", 0, 0.2995, 0.5947]], "relaxed_in": "r²SCAN", "starting_structure": "a calculated one from the Alexandria database"}, "values": {"infrared_active_lines": 18, "strongest_line_cm-1": 470, "its_intensity_km_per_mol": 2114, "total_intensity_km_per_mol": 8842, "highest_polar_longitudinal_frequency_cm-1": 916, "lines": [{"frequency_cm-1": 12, "symmetry": "B1g", "relative_intensity": null, "raman_active": true, "kinetic_energy": "W 99%"}, {"frequency_cm-1": 29, "symmetry": "B3u (∥ a)", "relative_intensity": 35, "raman_active": false, "kinetic_energy": "W 41%, O 34%, Mg 26%"}, {"frequency_cm-1": 89, "symmetry": "Ag", "relative_intensity": null, "raman_active": true, "kinetic_energy": "W 76%, O 20%"}, {"frequency_cm-1": 113, "symmetry": "B1u (∥ c)", "relative_intensity": 5, "raman_active": false, "kinetic_energy": "O 73%, Mg 27%"}, {"frequency_cm-1": 138, "symmetry": "B3g", "relative_intensity": null, "raman_active": true, "kinetic_energy": "W 74%, O 22%"}, {"frequency_cm-1": 157, "symmetry": "B2g", "relative_intensity": null, "raman_active": true, "kinetic_energy": "O 98%"}, {"frequency_cm-1": 194, "symmetry": "Au", "relative_intensity": null, "raman_active": false, "kinetic_energy": "O 54%, Mg 46%"}, {"frequency_cm-1": 195, "symmetry": "B1g", "relative_intensity": null, "raman_active": true, "kinetic_energy": "O 84%, Mg 15%"}, {"frequency_cm-1": 208, "symmetry": "B2u (∥ b)", "relative_intensity": 0, "raman_active": false, "kinetic_energy": "O 74%, Mg 18%"}, {"frequency_cm-1": 213, "symmetry": "B3g", "relative_intensity": null, "raman_active": true, "kinetic_energy": "O 50%, Mg 49%"}, {"frequency_cm-1": 230, "symmetry": "Au", "relative_intensity": null, "raman_active": false, "kinetic_energy": "O 72%, Mg 28%"}, {"frequency_cm-1": 253, "symmetry": "B1u (∥ c)", "relative_intensity": 66, "raman_active": false, "kinetic_energy": "Mg 49%, O 48%"}, {"frequency_cm-1": 257, "symmetry": "Ag", "relative_intensity": null, "raman_active": true, "kinetic_energy": "Mg 73%, O 23%"}, {"frequency_cm-1": 268, "symmetry": "B1g", "relative_intensity": null, "raman_active": true, "kinetic_energy": "Mg 55%, O 45%"}, {"frequency_cm-1": 281, "symmetry": "Ag", "relative_intensity": null, "raman_active": true, "kinetic_energy": "O 80%, Mg 19%"}, {"frequency_cm-1": 281, "symmetry": "B1u (∥ c)", "relative_intensity": 1, "raman_active": false, "kinetic_energy": "O 54%, Mg 39%"}, {"frequency_cm-1": 285, "symmetry": "B2g", "relative_intensity": null, "raman_active": true, "kinetic_energy": "Mg 81%, O 19%"}, {"frequency_cm-1": 286, "symmetry": "B2u (∥ b)", "relative_intensity": 0, "raman_active": false, "kinetic_energy": "Mg 62%, O 32%"}, {"frequency_cm-1": 294, "symmetry": "B3u (∥ a)", "relative_intensity": 10, "raman_active": false, "kinetic_energy": "O 80%, Mg 20%"}, {"frequency_cm-1": 317, "symmetry": "B3g", "relative_intensity": null, "raman_active": true, "kinetic_energy": "Mg 61%, O 36%"}, {"frequency_cm-1": 344, "symmetry": "B3g", "relative_intensity": null, "raman_active": true, "kinetic_energy": "O 86%"}, {"frequency_cm-1": 344, "symmetry": "B2u (∥ b)", "relative_intensity": 0, "raman_active": false, "kinetic_energy": "Mg 47%, O 37%, W 16%"}, {"frequency_cm-1": 357, "symmetry": "B1u (∥ c)", "relative_intensity": 23, "raman_active": false, "kinetic_energy": "O 59%, Mg 35%"}, {"frequency_cm-1": 374, "symmetry": "Ag", "relative_intensity": null, "raman_active": true, "kinetic_energy": "O 52%, Mg 47%"}, {"frequency_cm-1": 386, "symmetry": "B2u (∥ b)", "relative_intensity": 28, "raman_active": false, "kinetic_energy": "O 65%, Mg 30%"}, {"frequency_cm-1": 390, "symmetry": "B1u (∥ c)", "relative_intensity": 0, "raman_active": false, "kinetic_energy": "O 49%, Mg 31%, W 20%"}, {"frequency_cm-1": 395, "symmetry": "B3g", "relative_intensity": null, "raman_active": true, "kinetic_energy": "Mg 74%, O 26%"}, {"frequency_cm-1": 415, "symmetry": "Ag", "relative_intensity": null, "raman_active": true, "kinetic_energy": "Mg 51%, O 36%"}, {"frequency_cm-1": 458, "symmetry": "B3g", "relative_intensity": null, "raman_active": true, "kinetic_energy": "O 92%"}, {"frequency_cm-1": 470, "symmetry": "B3u (∥ a)", "relative_intensity": 100, "raman_active": false, "kinetic_energy": "O 63%, Mg 36%"}, {"frequency_cm-1": 484, "symmetry": "B1g", "relative_intensity": null, "raman_active": true, "kinetic_energy": "O 72%, Mg 28%", "motion": "stretches W–O"}, {"frequency_cm-1": 538, "symmetry": "Au", "relative_intensity": null, "raman_active": false, "kinetic_energy": "O 74%, Mg 26%"}, {"frequency_cm-1": 539, "symmetry": "Ag", "relative_intensity": null, "raman_active": true, "kinetic_energy": "O 96%"}, {"frequency_cm-1": 561, "symmetry": "B2g", "relative_intensity": null, "raman_active": true, "kinetic_energy": "O 83%, Mg 17%"}, {"frequency_cm-1": 562, "symmetry": "B2u (∥ b)", "relative_intensity": 28, "raman_active": false, "kinetic_energy": "O 97%", "motion": "stretches W–O"}, {"frequency_cm-1": 566, "symmetry": "B1u (∥ c)", "relative_intensity": 14, "raman_active": false, "kinetic_energy": "O 97%", "motion": "stretches W–O"}, {"frequency_cm-1": 575, "symmetry": "Ag", "relative_intensity": null, "raman_active": true, "kinetic_energy": "O 95%", "motion": "stretches W–O"}, {"frequency_cm-1": 580, "symmetry": "B2u (∥ b)", "relative_intensity": 32, "raman_active": false, "kinetic_energy": "O 74%, Mg 23%"}, {"frequency_cm-1": 607, "symmetry": "B3g", "relative_intensity": null, "raman_active": true, "kinetic_energy": "O 95%", "motion": "stretches W–O"}, {"frequency_cm-1": 673, "symmetry": "B3u (∥ a)", "relative_intensity": 32, "raman_active": false, "kinetic_energy": "O 97%", "motion": "stretches W–O"}, {"frequency_cm-1": 678, "symmetry": "B1g", "relative_intensity": null, "raman_active": true, "kinetic_energy": "O 98%", "motion": "stretches W–O"}, {"frequency_cm-1": 729, "symmetry": "B1u (∥ c)", "relative_intensity": 27, "raman_active": false, "kinetic_energy": "O 95%", "motion": "stretches W–O"}, {"frequency_cm-1": 860, "symmetry": "B2u (∥ b)", "relative_intensity": 16, "raman_active": false, "kinetic_energy": "O 96%", "motion": "stretches W–O"}, {"frequency_cm-1": 860, "symmetry": "B3g", "relative_intensity": null, "raman_active": true, "kinetic_energy": "O 93%", "motion": "stretches W–O"}, {"frequency_cm-1": 889, "symmetry": "Ag", "relative_intensity": null, "raman_active": true, "kinetic_energy": "O 98%", "motion": "stretches W–O"}]}, "ground_state": {"method": "r²SCAN", "program": "dft", "energy_above_hull_meV_per_atom": 74, "magnetic_order": "none"}, "notes_on_the_results": {"notes": ["The Born charges, as means over directions and each element's atoms, are 2.20 for Mg, 7.17 for W and −2.31 for O. A line's dipole needn't follow from the mean Born charges, since their principal values run from 1.86 to 2.65 for Mg, from 5.86 to 8.81 for W and from −6.29 to −1.03 for O.", "The polar mode at 29 cm⁻¹ is so soft that a small error in the forces would move it far.", "The lowest vibration at Γ, at 12 cm⁻¹, is too near zero to tell whether the crystal would distort."]}, "run_times": {"this_property": ["r²SCAN DFPT Γ-point phonons, permittivity and Born charges with their ground state (16 atoms, 48 k-points, further k-points of its own for the field's response): 79 s on 4 vCPUs (Intel Xeon 6975P-C).", "r²SCAN DFPT Γ-point phonons with their ground state (16 atoms, 180 k-points): 47 s on 16 vCPUs (AMD EPYC).", "Together these used 18 vCPU-minutes."]}}